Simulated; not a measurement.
{"step": "Al(Me-amd)I2* → AlI2* + Me-amd*", "abbreviations": {"Me-amd": "N,N'-dimethylacetamidinate, C4H9N2"}, "face": "θ-CuAl₂(001)", "about": "Part of a network of reactions for the thermal atomic layer deposition of CuAl2 on itself. The slab was cut from the crystal at rev-vdW-DF2's lattice (a = 6.044, c = 4.870 Å), and is 7.1 Å thick, with its lowest 55% of atoms held and Al outermost. In rev-vdW-DF2 it had the lowest surface energy of 29 endings of 9 low-index faces that aren't polar, each in its smallest cell, at chemical potentials midway between those of the film's equilibria with its two neighbouring solids. In rev-vdW-DF2's tests of this slab with Cl, CO and an adatom, a finer k-mesh than the energies' moved an energy of adsorption by up to 0.07 eV (5.8%), a wider cell (where the site was the same) by 0.02 eV (1.8%), and more held layers by 0.10 eV (8.0%), where the percentages are of those energies' mean size. The film is taken to be this form of the crystal, though it may grow in another, or be amorphous.", "method": "Plane-wave PAW DFT in our DFT code. rev-vdW-DF2 made the structures and vibrations, from starts that learned potentials proposed, and r²SCAN+rVV10, optB88-vdW and RPBE are single points on those structures. optB88-vdW is close kin to rev-vdW-DF2, so their agreement shows little, and RPBE has no dispersion, so it binds large fragments too weakly. A star marks what is adsorbed. Each fragment is alone in its cell on a clean face, where a film that grows is crowded and rough. Energies are electronic, with no zero-point energy unless they say so. The slab is Al64Cu24, with its lowest 48 atoms held, in a cell of 1.46 nm² by 25 Å, with a dipole correction. Its k-mesh is 3×3 for structures and 3×3 for energies, which are extrapolated from a Gaussian smearing of 0.2 eV. Each energy had a search for lower electronic states. rev-vdW-DF2's also tested for a magnet, and the other methods have spin only where it found one. Wavenumbers are with the slab held still, so by the reduced mass the stretch of a bond to one of its atoms is too low, by up to about half where that atom is much the lighter. Reactants and products are each at their lowest found, and apart, from runs that aren't among those timed here. Free molecules and solids were relaxed in rev-vdW-DF2 too, in cells and meshes of their own, and each method has one cutoff for them and the slab. Atoms count as bonded within 1.22 times the sum of their covalent radii plus 0.1 Å, and hollows of different stacking aren't told apart.", "search": "The learned potential PET-MAD began 32 scans, and refined the lowest, which it also tried at 24 other places. Another learned potential climbed from 32 copies of the lowest tops. DFT tried 2 of the lowest paths, and a lower one may exist. Moves between sites and conformers are taken to be faster than the step. One calculator jumped between all these structures, which is the likely cause of any warning on its trajectory's energy.", "known_errors": ["Against 15 barriers of small molecules on Ru, Rh, Ir and NiAl, derived from measurements (three are those of functionals that match molecular beams, one of them RPBE), the mean absolute error was 0.41 eV (46% of the mean size) in rev-vdW-DF2, 0.50 (55%) in r²SCAN+rVV10, 0.35 (39%) in optB88-vdW and 0.16 (18%) in RPBE. On average rev-vdW-DF2 put the 7 from the gas 0.56 eV (77%) too low, the 5 splittings on the surface 0.29 eV (31%) too low and the 3 recombinations 0.28 eV (22%) too high. In rev-vdW-DF2, 29 differences between them of over 0.2 eV (0.87 on average) were 58% off, and 86% had the right sign. So rev-vdW-DF2 missed our pass mark (0.2 eV and 25%, with differences under 50% off and 85% right in sign). RPBE met it. Trends between faces are barely tested. No measured case had a halogen, a precursor or a large ligand, or was on Mo or a silicide.", "In all 26 whole reactions that were checked against tabulated enthalpies (of metal halides, carbonyls and RuO₄), all four methods put the way from the gaseous precursor to the film too far uphill, by a mean 1.6 to 1.9 eV a molecule (47% to 57% of the mean size). Their spread doesn't show this error, and how it's shared among the steps is unknown.", "A random 162 steps were searched again on PET-MAD alone, about three times as hard and from another seed. In rev-vdW-DF2 its top was over 0.1 eV lower (about 14% of a typical barrier) in 24, and that much higher in 11. Only 10 of the lower ones were converged saddles that lead to the products, and those were at most 0.5 eV lower.", "As a test of the program alone, VASP made r²SCAN+rVV10 single points on the same structures for 1099 steps of smaller fragments without spin. Its barriers differed from our DFT code's by a mean 0.004 eV (0.6% of their mean size), and by at most 0.03."], "outcome": "On the lowest proposed path DFT couldn't converge this step's saddle, so the barrier is only an estimate, which may be too high or too low. The top is no stationary point: DFT relaxed it with its reacting coordinates held where PET-MAD's path was highest, and with springs on any other bond within the adsorbate that was about to part. ", "reaction_energy_eV": {"rev-vdW-DF2": 0.0, "r²SCAN+rVV10": 0.23, "optB88-vdW": -0.11, "RPBE": -0.72, "range": "0.95 eV, 358% of their mean size (0.34 eV without RPBE)", "signs": "differ"}, "in_rev-vdW-DF2": {"apart": {"Al(Me-amd)I2*": "Al to 4 Al and 1 Cu; N to 1 Al (×2); C to 1 Al; I to 1 Al (×2)", "AlI2*": "Al to 2 Al; I to 1 Al (×2)", "Me-amd*": "N to 1 Al (×2)"}, "at_the_top": {"bonds_to_the_slab_Å": {"Al1–Al(s)": [2.52], "N6–Al(s)": [1.94], "N12–Al(s)": [1.96], "I17–Al(s)": [2.95]}, "own_bonds_Å": {"C2–N6": 1.47, "N6–C7": 1.34, "C7–C8": 1.51, "C7–N12": 1.35, "N12–C13": 1.48, "Al1–I17": 2.69, "Al1–I18": 2.55}, "bader_charge_e": -1.62, "bader_charges_e": {"Al1": 0.78, "C2": 0.31, "N6": -1.36, "C7": 0.99, "C8": 0.01, "N12": -1.37, "C13": 0.3, "I17": -0.71, "I18": -0.72}, "work_function_eV": {"clean": 4.06, "with_it": 3.87}, "largest_move_of_a_slab_atom_Å": 0.58, "wavenumbers_cm-1": "7i 19 34 43 60 69 79 91 98 107 124 133 186 209 225 234 244 246 307 358 361 432 518 565 629 826 960 1002 1020 1078 1088 1109 1128 1146 1347 1363 1377 1409 1412 1431 1440 1445 1449 1466 1494 2913 2914 2943 2973 2975 2985 2991 3031 3067"}}, "notes": ["No barrier was sought between the gas and its adsorbed state.", "In RPBE the top lies below the reactants or the products, so the barrier is only the rise to the higher of those."], "run_times": ["a search for a fragment's poses with the learned potential PET-MAD (106 atoms): 678 s on 16 vCPUs (AMD EPYC).", "a search for a step's saddles with the learned potential PET-MAD (106 atoms): 2,762 s on 16 vCPUs (AMD EPYC).", "rev-vdW-DF2 search for a saddle and its ends in our DFT code, with the learned potential PET-MAD choosing the steps, 2 runs (106 atoms): 1,102 to 4,869 s each on 16 vCPUs (AMD EPYC).", "rev-vdW-DF2 relaxation of a slab in our DFT code (88 atoms): 45 s on 16 vCPUs (AMD EPYC).", "rev-vdW-DF2 single point on a slab in our DFT code, with a search for lower electronic states, 3 runs (88 to 106 atoms): 29 to 381 s each on 16 vCPUs (AMD EPYC).", "r²SCAN+rVV10 single point on a slab in our DFT code, with a search for lower electronic states, 2 runs (88 to 106 atoms): 112 to 246 s each on 16 vCPUs (AMD EPYC).", "optB88-vdW single point on a slab in our DFT code, with a search for lower electronic states, 2 runs (88 to 106 atoms): 32 to 73 s each on 16 vCPUs (AMD EPYC).", "RPBE single point on a slab in our DFT code, with a search for lower electronic states, 2 runs (88 to 106 atoms): 34 to 56 s each on 16 vCPUs (AMD EPYC).", "searches for saddles and their ends with a learned potential, and not DFT (106 atoms): 35 s on one shared H100.", "rev-vdW-DF2 force constants of an adsorbate by finite differences in our DFT code, 3 runs (106 atoms): 1,300 to 1,503 s each on 16 vCPUs (AMD EPYC, Intel Xeon)."]}